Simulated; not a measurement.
{"formula": "Ta3N5", "space_group": "Cmcm", "property": "effective masses", "method": {"name": "r²SCAN without spin–orbit coupling or phonons, as the bare bands' conductivity masses, averaged over each edge's carriers at 300 K", "program": "The DFT code and BoltzTraP2 26.3.1", "known_error": "In our tests against HSE06 with spin–orbit coupling, r²SCAN's mean masses were 8% off for the electrons of 12 semiconductors and 13% off for the holes of nine, which were mostly too light."}, "notes": ["A carrier's mass is the harmonic mean over directions.", "The distance to the next band is the least at one k-point, among the states within 0.1 eV of the edge.", "Spin–orbit coupling on its heavy atoms can change the masses markedly.", "Coordinates of k are in the reciprocal axes of the conventional cell.", "The remaining notes are on the crystal's structure and ground state.", "The gap in r²SCAN is typically 20 to 30% too narrow, by our tests."], "values": {"electron_mass_mₑ": 0.48, "electron_masses_by_direction_mₑ": {"along a": 0.21, "along c": 0.86, "along b": 3.6}, "electron_density_of_states_mass_mₑ": 0.81, "effective_density_of_conduction_states_at_300_K_per_cm3": 1.8e+19, "conduction_bottom_at": "zone-boundary point k = (0, 1, 0)", "distance_to_the_next_conduction_band_eV": 0.43, "hole_mass_mₑ": 0.62, "hole_masses_by_direction_mₑ": {"along c": 0.49, "along b": 0.68, "along a": 0.77}, "hole_density_of_states_mass_mₑ": 0.98, "effective_density_of_valence_states_at_300_K_per_cm3": 2.4e+19, "valence_top_at": "near k = (0.29, 0, 0)", "distance_to_the_next_valence_band_eV": 0.24}, "structure": {"cell": {"a": 3.873, "b": 10.261, "c": 10.296}, "sites": [["Ta", "4c", 0, 0.1968, 0.25], ["Ta", "8f", 0, 0.1333, 0.56], ["N", "4c", 0, 0.763, 0.25], ["N", "8f", 0, 0.047, 0.1188], ["N", "8f", 0, 0.3079, 0.0741]], "relaxed_in": "r²SCAN", "starting_structure": "a measured one from the Crystallography Open Database"}, "ground_state": {"method": "r²SCAN", "program": "dft", "energy_above_hull_meV_per_atom": 0, "magnetic_order": "none"}, "run_times": {"this_property": ["r²SCAN single point with band energies, 6 runs (16 atoms, 48 k-points): from 8 s (bands at 66 k-points) to 16 s (bands at 260 k-points) on 16 vCPUs, summing to 76 s.", "r²SCAN single point with band energies (16 atoms, 48 k-points, bands at 1 k-point): 5 s on 4 vCPUs (Intel Xeon).", "BoltzTraP2, band interpolation and Boltzmann transport (16 atoms, 4 bands, 769 irreducible k-points): 26 s on 4 vCPUs (Intel Xeon).", "Together these used 22 vCPU-minutes."]}}